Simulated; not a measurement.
{"material": "amorphous SiO₂/largely crystalline HfO₂ with an oxide layer of 75% Ge and 25% Ta", "family": "dipole layers between amorphous silica and largely crystalline hafnia", "design": {"dopant": "Ta", "codopant": "Ge", "share": 75}, "added_cations_1e14_per_cm2": {"Ge": 5.44, "Ta": 1.81}, "method": "Learned potentials made this structure. NEP89 quenched the two films, and PET-MAD relaxed them, and then, with every mass set to 25 u, melted the middle of the stack at 5000 K, held it at 3200 K for 4.5 ps, cooled it to 1400 K in 9 ps and then to 100 K, and relaxed it. r²SCAN at 500 eV (PAW, Γ point, dipole correction) then relaxed it for up to 12 steps, towards 0.12 eV/Å. Atoms tagged 0 stayed where the potentials put them, and those tagged 2 moved as one body. The undoped stacks' and crystalline oxides' values were calculated beforehand in the DFT code, with the same PAW files. A threshold shift is the vacuum step of a blank, which is the same stack with a layer of HfO₂, less this stack's.", "check_against_measurements": "This method missed its check: for six elements, differences between mean shifts were 0.32 V off, where 0.25 was allowed and predicting no change gives 0.44. That supports a large change's direction, and not its size. The other quantities are unchecked. No measured shift was compared for Ge.", "limits": "There is no silicon channel, gate metal or fixed charge, and the layer was put at the interface by hand. The potentials have no explicit long-range electrostatics. PET-MAD's energies favour large dipoles more than r²SCAN's do, so it probably exaggerates differences between layers. The slab's free faces can set its gap. The melt's height is fixed by an assumed volume for each oxide, which the added thickness mostly repeats.", "note": "This is one small glass. Its step scatters from glass to glass by 0.6 to 1.2 V, depending on the layer, so only the mean of many is a prediction. A state's shares are as the DFT code divides it among the atoms, and another division would give other shares.", "zero_of_the_shifts": "The blank only adds HfO₂ to HfO₂, which should shift nothing, yet its vacuum step lies 0.26 ± 0.05 V from that of the stack with no layer, for an unknown cause. So the zero of these shifts is unsure by about that much, and those from the blank were mostly more negative than the measured ones. This layer's mean shift is negative from the blank and positive from the stack with no layer, so the calculation doesn't show which way it moves a threshold.", "threshold_shift_of_all_cells_V": {"mean": -0.209, "standard_error": 0.072, "cells": 126, "mean_from_the_stack_with_no_layer": 0.06}, "r2SCAN": {"vacuum_step_hafnia_less_silica_eV": -1.473, "slab_gap_eV": 4.188, "highest_filled_state_shares": {"Si": 0.0, "O": 0.93, "Hf": 0.06, "Ge": 0.01, "Ta": 0.0}, "lowest_empty_state_shares": {"Si": 0.0, "O": 0.44, "Hf": 0.53, "Ge": 0.03, "Ta": 0.0}, "threshold_shift_V": -0.619, "largest_force_left_eV_per_angstrom": 0.198, "dopants": {"Ge": {"effective_coordination_number": 4.12, "oxygen_bond_angstrom": 1.758, "share_of_its_oxygens_on_Si": 0.13, "share_of_its_oxygens_on_Hf": 0.74}, "Ta": {"effective_coordination_number": 4.76, "oxygen_bond_angstrom": 1.92, "share_of_its_oxygens_on_Si": 0.22, "share_of_its_oxygens_on_Hf": 0.44}}, "Si_O_Si_bridges": 45, "oxygens_on_one_Si": 6, "O_O_bonds": 0}, "structure_from_the_learned_potentials": {"cell_angstrom": [10.5, 10.5, 29.0], "elements": "Si O Si Si Si O O O O Si O O Si O O O O O Si O O Si O O Si Si O Si O Si O O O O Si O O Si O Si O O O Si Si O Si Si Si O Si O O O Si O O O O O O O O Si O O O O O Si O O O Hf Hf Hf Hf Hf Hf O Hf O Hf O O O O O Hf Hf O O O O Hf O O O Hf O O O O O Hf O O O O Hf Hf Hf Hf O O O O O O O O Hf O Hf O O O Hf O O O O Hf O O O O Hf O Hf O O Hf O O O O O O O O O O Ge Ge O O O Ge Ta Ge Ge O O O O O Ta Ge", "tags": "1111011000111011111000110010011000100100011110010011110001100100001101111212212111112121222112222111121212112122121122111121122111221122222212221111111111111111111111111", "positions_angstrom": [[9.479, 8.736, 11.631], [2.768, 2.359, 17.469], [6.901, 7.623, 12.979], [2.202, 7.101, 9.343], [8.864, 7.868, 6.223], [8.864, 1.368, 9.618], [1.243, 5.836, 9.798], [5.533, 2.681, 6.56], [7.373, 4.471, 5.92], [2.384, 2.802, 8.776], [2.794, 9.539, 12.905], [9.446, 4.206, 10.108], [5.494, 5.236, 11.564], [10.433, 10.126, 8.451], [4.594, 9.938, 10.251], [9.454, 10.366, 11.695], [9.099, 8.149, 10.153], [3.136, 1.575, 9.523], [7.882, 7.509, 9.264], [9.747, 3.645, 5.272], [7.304, 3.575, 8.364], [9.928, 2.061, 5.652], [6.58, 6.258, 12.182], [0.435, 8.352, 12.153], [4.35, 5.27, 8.68], [6.373, 3.944, 7.071], [2.488, 8.002, 10.674], [0.784, 9.171, 7.439], [3.167, 4.187, 8.561], [3.316, 5.78, 13.524], [0.519, 4.576, 12.032], [6.188, 0.344, 5.542], [8.029, 0.079, 7.387], [1.421, 7.861, 8.125], [0.51, 4.5, 10.416], [2.064, 2.247, 7.313], [4.922, 0.519, 7.894], [6.069, 2.284, 11.737], [10.311, 8.581, 6.302], [8.949, 4.845, 6.053], [3.718, 6.763, 8.76], [2.382, 7.088, 13.27], [8.388, 8.125, 12.628], [8.485, 4.58, 8.892], [4.57, 0.856, 9.457], [1.906, 10.106, 6.756], [2.13, 1.106, 6.179], [8.307, 0.746, 10.987], [5.07, 1.144, 6.394], [5.334, 5.141, 7.412], [5.925, 9.178, 10.757], [5.816, 8.681, 12.311], [5.539, 1.908, 10.249], [7.784, 5.924, 9.404], [7.746, 10.481, 5.781], [3.649, 1.097, 5.596], [9.071, 6.394, 5.548], [5.286, 5.08, 9.98], [6.021, 3.828, 12.1], [9.815, 1.931, 7.281], [0.899, 1.515, 5.181], [5.149, 1.562, 12.88], [9.45, 4.824, 7.61], [9.256, 0.728, 8.22], [8.181, 7.773, 7.708], [7.981, 8.925, 5.342], [4.009, 5.55, 12.089], [7.646, 1.914, 11.85], [8.751, 1.072, 5.064], [2.036, 8.245, 12.21], [6.411, 8.008, 9.747], [1.195, 3.178, 9.784], [2.24, 1.381, 20.148], [7.023, 9.165, 23.507], [1.206, 1.429, 16.195], [8.773, 6.581, 22.408], [5.271, 1.329, 22.405], [7.079, 4.141, 19.971], [5.271, 6.579, 22.409], [10.348, 5.6, 15.023], [7.077, 0.138, 19.771], [3.048, 6.72, 18.454], [7.024, 7.236, 18.938], [4.539, 0.21, 15.147], [1.77, 10.46, 23.876], [1.851, 6.956, 16.196], [0.026, 5.172, 21.929], [1.656, 9.34, 20.149], [0.022, 9.168, 23.508], [1.771, 6.579, 22.412], [0.019, 10.422, 21.924], [1.781, 4.118, 19.633], [8.642, 6.228, 20.238], [3.52, 10.417, 21.921], [0.022, 3.916, 23.51], [7.023, 2.442, 22.118], [1.77, 2.766, 23.933], [6.921, 2.236, 18.821], [9.996, 9.822, 19.71], [3.95, 8.411, 15.609], [8.384, 8.832, 20.031], [8.773, 8.017, 23.935], [4.38, 5.894, 14.707], [5.271, 10.458, 23.878], [4.987, 2.778, 17.746], [0.023, 7.698, 22.117], [1.531, 6.581, 20.279], [5.306, 2.723, 15.796], [8.77, 10.458, 23.882], [3.744, 5.267, 19.7], [8.773, 1.33, 22.407], [3.522, 9.166, 23.506], [8.853, 2.104, 18.065], [1.772, 8.019, 23.936], [5.279, 0.9, 20.419], [6.891, 9.633, 16.291], [7.024, 10.416, 21.922], [3.521, 7.692, 22.12], [5.02, 3.658, 19.768], [8.907, 1.045, 20.368], [1.161, 2.683, 14.793], [3.911, 6.446, 16.547], [0.022, 2.45, 22.115], [5.083, 9.412, 17.071], [5.512, 7.373, 17.352], [7.023, 7.692, 22.118], [8.769, 5.208, 23.879], [3.608, 10.436, 19.778], [8.099, 3.164, 16.549], [8.676, 0.101, 18.233], [5.272, 2.766, 23.932], [3.518, 5.165, 21.926], [10.356, 5.267, 19.749], [5.964, 9.122, 19.054], [7.02, 5.166, 21.924], [3.521, 2.443, 22.118], [5.27, 5.207, 23.882], [3.521, 3.914, 23.509], [8.774, 2.767, 23.935], [1.769, 1.331, 22.404], [8.263, 7.358, 17.328], [5.272, 8.017, 23.932], [7.022, 3.914, 23.507], [1.772, 5.209, 23.888], [2.33, 4.606, 13.943], [6.892, 5.254, 18.489], [10.423, 5.61, 17.829], [9.608, 8.306, 15.435], [9.279, 3.239, 13.87], [4.135, 4.682, 17.637], [4.688, 0.756, 18.004], [9.1, 3.633, 19.522], [1.836, 10.262, 15.457], [3.2, 9.624, 14.602], [8.549, 2.287, 15.11], [5.301, 6.442, 20.271], [0.372, 8.296, 18.185], [0.42, 1.783, 18.221], [1.937, 7.985, 19.014], [0.054, 6.943, 16.48], [7.893, 8.287, 15.856], [1.824, 2.556, 18.937], [6.904, 7.509, 14.587], [3.238, 9.176, 18.261], [7.129, 10.225, 10.622], [7.303, 1.227, 14.511], [9.713, 1.288, 16.035], [0.453, 4.237, 13.903], [5.581, 1.52, 14.577]]}, "structure_after_r2SCAN": {"cell_angstrom": [10.5, 10.5, 29.0], "elements": "Si O Si Si Si O O O O Si O O Si O O O O O Si O O Si O O Si Si O Si O Si O O O O Si O O Si O Si O O O Si Si O Si Si Si O Si O O O Si O O O O O O O O Si O O O O O Si O O O Hf Hf Hf Hf Hf Hf O Hf O Hf O O O O O Hf Hf O O O O Hf O O O Hf O O O O O Hf O O O O Hf Hf Hf Hf O O O O O O O O Hf O Hf O O O Hf O O O O Hf O O O O Hf O Hf O O Hf O O O O O O O O O O Ge Ge O O O Ge Ta Ge Ge O O O O O Ta Ge", "tags": "1111011000111011111000110010011000100100011110010011110001100100001101111212212111112121222112222111121212112122121122111121122111221122222212221111111111111111111111111", "positions_angstrom": [[9.423, 8.457, 11.667], [2.457, 2.166, 17.507], [6.747, 7.623, 12.979], [2.195, 7.087, 9.31], [8.864, 7.868, 6.223], [8.95, 1.32, 9.677], [1.263, 5.823, 9.834], [5.533, 2.681, 6.56], [7.373, 4.471, 5.92], [2.384, 2.802, 8.776], [2.558, 9.448, 12.858], [9.449, 4.229, 10.104], [5.402, 5.034, 11.635], [10.433, 10.126, 8.451], [4.588, 9.928, 10.215], [9.362, 10.087, 11.724], [9.076, 7.977, 10.15], [3.154, 1.594, 9.531], [7.835, 7.441, 9.237], [9.747, 3.645, 5.272], [7.304, 3.575, 8.364], [9.928, 2.061, 5.652], [6.121, 6.288, 12.334], [0.377, 8.008, 12.178], [4.35, 5.27, 8.68], [6.373, 3.944, 7.071], [2.414, 8.078, 10.574], [0.784, 9.171, 7.439], [3.167, 4.187, 8.561], [3.246, 5.529, 13.548], [0.483, 4.497, 12.045], [6.188, 0.344, 5.542], [8.029, 0.079, 7.387], [1.421, 7.861, 8.125], [0.513, 4.48, 10.424], [2.064, 2.247, 7.313], [4.922, 0.519, 7.894], [6.127, 2.223, 11.725], [10.311, 8.581, 6.302], [8.949, 4.845, 6.053], [3.718, 6.763, 8.76], [2.669, 6.928, 12.96], [8.319, 7.763, 12.607], [8.485, 4.563, 8.887], [4.576, 0.858, 9.45], [1.906, 10.106, 6.756], [2.13, 1.106, 6.179], [8.321, 0.551, 10.947], [5.07, 1.144, 6.394], [5.334, 5.141, 7.412], [5.941, 9.161, 10.634], [5.912, 8.822, 12.225], [5.58, 1.87, 10.237], [7.701, 5.863, 9.371], [7.746, 10.481, 5.781], [3.649, 1.097, 5.596], [9.071, 6.394, 5.548], [5.16, 5.076, 10.053], [6.378, 3.791, 11.912], [9.815, 1.931, 7.281], [0.899, 1.515, 5.181], [5.046, 1.72, 12.846], [9.45, 4.824, 7.61], [9.256, 0.728, 8.22], [8.181, 7.773, 7.708], [7.981, 8.925, 5.342], [3.944, 4.783, 12.296], [7.599, 1.578, 11.932], [8.751, 1.072, 5.064], [1.99, 8.102, 12.124], [6.347, 7.902, 9.708], [1.187, 3.166, 9.777], [1.776, 1.114, 20.09], [6.567, 8.918, 23.465], [0.897, 1.356, 16.143], [8.317, 6.334, 22.366], [4.815, 1.082, 22.363], [6.666, 3.921, 19.944], [4.815, 6.332, 22.367], [9.912, 5.54, 14.964], [6.602, -0.101, 19.714], [2.662, 6.504, 18.463], [6.555, 7.003, 18.899], [4.439, -0.055, 14.966], [1.314, 10.213, 23.834], [1.441, 6.792, 16.215], [-0.43, 4.925, 21.887], [1.269, 9.084, 20.165], [-0.434, 8.921, 23.466], [1.315, 6.332, 22.37], [-0.438, 10.175, 21.882], [1.386, 3.91, 19.656], [8.194, 5.974, 20.199], [3.064, 10.17, 21.879], [-0.434, 3.668, 23.468], [6.567, 2.195, 22.076], [1.313, 2.519, 23.891], [6.515, 1.967, 18.751], [9.554, 9.508, 19.709], [3.547, 8.23, 15.571], [7.868, 8.584, 19.936], [8.317, 7.77, 23.893], [4.264, 5.698, 14.765], [4.815, 10.211, 23.836], [4.6, 2.552, 17.721], [-0.433, 7.451, 22.076], [1.058, 6.353, 20.246], [4.979, 2.494, 15.788], [8.314, 10.211, 23.84], [3.328, 5.023, 19.661], [8.317, 1.083, 22.365], [3.066, 8.918, 23.464], [8.482, 1.871, 18.075], [1.316, 7.772, 23.894], [4.837, 0.688, 20.377], [6.55, 9.537, 16.571], [6.568, 10.168, 21.88], [3.065, 7.444, 22.078], [4.614, 3.419, 19.725], [8.42, 0.779, 20.326], [0.914, 2.701, 14.831], [3.49, 6.216, 16.513], [-0.435, 2.203, 22.073], [4.653, 9.194, 17.06], [5.074, 7.165, 17.334], [6.567, 7.445, 22.076], [8.313, 4.961, 23.837], [3.188, 10.167, 19.743], [7.879, 2.941, 16.516], [8.534, -0.14, 18.18], [4.816, 2.519, 23.89], [3.062, 4.918, 21.884], [9.921, 5.033, 19.704], [5.405, 8.873, 19.123], [6.563, 4.919, 21.882], [3.065, 2.196, 22.076], [4.814, 4.96, 23.84], [3.064, 3.667, 23.467], [8.317, 2.519, 23.893], [1.313, 1.084, 22.362], [7.84, 7.144, 17.299], [4.816, 7.77, 23.89], [6.566, 3.667, 23.465], [1.316, 4.962, 23.846], [1.986, 4.788, 14.186], [6.468, 5.011, 18.446], [10.01, 5.389, 17.792], [9.29, 8.275, 15.552], [9.046, 3.128, 13.848], [3.728, 4.471, 17.6], [4.29, 0.512, 17.965], [8.672, 3.392, 19.522], [1.701, 10.29, 15.384], [2.979, 9.512, 14.536], [8.341, 2.104, 15.056], [4.885, 6.191, 20.238], [-0.058, 8.052, 18.223], [0.044, 1.826, 18.085], [1.528, 7.749, 19.008], [-0.357, 6.775, 16.487], [7.58, 8.282, 15.959], [1.459, 2.365, 18.934], [6.636, 7.694, 14.578], [2.77, 8.964, 18.194], [7.181, 10.13, 10.292], [7.077, 1.019, 14.538], [9.478, 1.018, 15.861], [0.177, 4.202, 13.905], [5.376, 1.375, 14.53]]}, "run_times": ["melt and quench of 2 cells with the learned potential PET-MAD, 64 runs (169 atoms): 2,138 to 6,758 s each on 4 vCPUs (AMD EPYC, Intel Xeon).", "r²SCAN relaxation, 127 runs (169 atoms): 109 to 902 s each on 16 vCPUs (AMD EPYC, Intel Xeon).", "HSE06 single point, 4 runs (169 atoms): 449 to 876 s each on 16 vCPUs (AMD EPYC, Intel Xeon)."]}